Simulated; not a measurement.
{"formula": "MgCuAuIn", "space_group": "F-43m", "property": "optical response and colour of a metal", "method": {"name": "r²SCAN", "program": "dft", "known_error": "In our tests on 21 metals, its reflectance near 633 nm missed the measured one by 4 percentage points in the median, but by 19 to 28 in copper, TiN and AuAl₂, and in an earlier test by 38 in VN."}, "notes": ["The spectrum is that of independent particles, without local fields or spin–orbit coupling. The free electrons' damping isn't calculated, but taken as 0.1 eV. The transitions between bands are smeared by 0.1 eV, and their lifetimes, which would smooth peaks and dips, are left out.", "A reflectance is a flat surface's at normal incidence, and the colour is that of its mirror reflection in daylight. They and ε are means over polarisations. The film is free-standing and has that mean ε, and the sunlight is AM1.5G. The sphere is far smaller than the wavelength, and a value for a range is a mean over photon energy.", "r²SCAN puts the filled d bands of Cu and Au too high, so any transitions from them begin too low, in a true metal by some tenths of an eV.", "The lowest plasmon is taken as the first energy at which ε₁ rises through zero with an ε₂ under 2, or under 5 if that zero is sharp. The strongest peak of energy loss can lie far higher. Over 8 eV ε₁ often grazes zero, so the plasmon can be many eV wide, and another zero could have counted. Its energy hasn't been tested against measurement."], "values": {"unscreened_plasma_energy_of_free_electrons_eV": 7.92, "lowest_plasmon_eV": 11.77, "interband_onset_eV": null, "reflectance_percent": {"450 nm": 79, "550 nm": 73, "633 nm": 69, "650 nm": 69}, "permittivity_at_633_nm": {"ε1": -13, "ε2": 32}, "interband_ε2": {"0.5 eV": 41, "0.75 eV": 22, "1 eV": 11, "1.25 eV": 9.5, "1.5 eV": 20, "2 eV": 31, "3 eV": 7.1, "5 eV": 3.2}, "plasmonic_quality_−ε1/ε2_at_633_nm": 0.42, "colour_CIELAB": {"L*": 88, "a*": -1, "b*": -5, "C*": 5}, "sunlight_absorbed_by_an_opaque_piece_percent": 25, "daylight_through_a_10_nm_film_percent": 13, "absorption_of_a_small_sphere_in_water_um2_per_um3": {"400 to 700 nm": 9.6, "700 to 1350 nm": 4.5}, "mean_interband_ε2_from_800_to_2500_nm": 19}, "structure": {"cell": {"a": 6.505}, "sites": [["Mg", "4a", 0, 0, 0], ["Cu", "4c", 0.25, 0.25, 0.25], ["Au", "4d", 0.75, 0.75, 0.75], ["In", "4b", 0.5, 0.5, 0.5]], "relaxed_in": "r²SCAN", "starting_structure": "a calculated one from the Open Quantum Materials Database"}, "ground_state": {"method": "r²SCAN", "program": "dft", "energy_above_hull_meV_per_atom": 103, "magnetic_order": "none"}, "notes_on_the_results": {"notes": ["The mean ε₁ first rises through zero at 1.50 eV, but with an ε₂ of 22 that is too damped to count as a plasmon. The lowest zero that is sharp, or has little loss, is the plasmon at 11.77 eV.", "Up to 8 eV, the mean ε₂ of the transitions between bands has a local peak of 34 at 1.8 eV. It is already over 1 at 0.3 eV, the lowest energy that is looked at, so no onset is given. A clear window, in which it stays under 1 just above the plasmon, is looked for only where the plasmon lies under 5 eV.", "Between 0.5 and 5 eV, a small sphere of it in water absorbs with its most prominent peak at 1.40 eV, where its cross-section for each volume is 9.5 μm² per μm³ and ε is −6.7 + 15i. By 5 eV that cross-section has risen further, to 164. The sphere's plasmon needs ε₁ near −3.5 and a small ε₂."]}, "run_times": {"this_property": ["r²SCAN single point with independent-particle optics (4 atoms, 1,024 k-points, 54 bands, k·p interpolation between the k-points): 17 s on 4 vCPUs (AMD EPYC)."]}}